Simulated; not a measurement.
{"formula": "LaPd2As2", "space_group": "I4/mmm", "property": "relaxed structure and ground state", "method": {"name": "r²SCAN0", "program": "dft", "in_general": "The crystal is relaxed with density functional theory in a plane-wave PAW code, using r²SCAN0, a hybrid of r²SCAN with a quarter of exact exchange, with spin. DFT starts from a learned potential's guess (PET-MAD or PET-OMat) where that lies near the starting structure, and from the starting structure too where the guess goes far. A few collinear magnetic orders are tried wherever a moment survives, and the relaxation keeps the starting symmetry unless such an order lowers it. All this is at 0 K, for perfectly ordered crystals, without zero-point energy, spin–orbit coupling, a Hubbard U or long-range dispersion forces. Here r²SCAN relaxes each crystal first and searches its magnetic orders. r²SCAN0 then relaxes it again on a coarser k-mesh, and its energy is corrected to the usual mesh by the change that r²SCAN shows between the two. In HSE06, where we tested it, that leaves an error of about 2 meV per atom in an insulator, and up to 20 in a metal. Where both functionals give a crystal no moments and a gap of over 0.15 eV, and r²SCAN shows that the coarser mesh displaces its structure, that is corrected in the same way."}, "notes": ["r²SCAN0 began from r²SCAN's result, and ran on a coarser k-mesh. Its energy is corrected to the usual mesh by the change that r²SCAN shows between the two, which in a metal leaves it uncertain by 5 to 20 meV per atom."], "values": {"volume_Å3_per_atom": 19.25, "density_g_per_cm3": 8.65, "formation_energy_eV_per_atom": -1.158, "band_gap_eV": 0.0, "magnetic_order": "none"}, "structure": {"cell": {"a": 4.332, "c": 10.254}, "sites": [["La", "2a", 0, 0, 0], ["Pd", "4d", 0, 0.5, 0.25], ["As", "4e", 0, 0, 0.3797]], "relaxed_in": "r²SCAN0", "starting_structure": "a calculated one from the Materials Project", "before_relaxation": {"space_group": "I4/mmm", "cell": {"a": 4.33, "c": 10.443}, "sites": [["La", "2a", 0, 0, 0], ["Pd", "4d", 0, 0.5, 0.25], ["As", "4e", 0, 0, 0.3796]]}}, "notes_on_the_results": {"notes": ["Relaxed LaPd₂As₂: space group I4/mmm, 5 atoms in the primitive cell, 19.25 Å³ per atom, 8.65 g/cm³", "Neighbours: La has 8 As at 3.30 Å and 8 Pd at 3.36 Å [2 more As at 3.89 Å]. Pd has 4 As at 2.54 Å, 4 Pd at 3.06 Å and 4 La at 3.36 Å [PdAs₄ tetrahedron, angles 106 to 117°]. As has 1 As at 2.47 Å, 4 Pd at 2.54 Å and 4 La at 3.30 Å.", "Formation energy: −1.158 eV per atom, from double hcp La (space group P6_3/mmc), fcc Pd (space group Fm-3m, ferromagnetic in the lowest state that our search found in r²SCAN0, unlike the real metal) and grey As (space group R-3m).", "Magnetism: no moments. No lower state with moments came from a search in r²SCAN, or from a start with high spins in r²SCAN0.", "r²SCAN had relaxed the crystal to 19.58 Å³ per atom.", "Band gap (r²SCAN0): none, so it is a metal."]}, "run_times": {"this_calculation": ["r²SCAN single point, 7 runs (5 atoms): from 2 s (147 k-points) to 12 s (864 k-points) on 4 vCPUs, summing to 44 s.", "r²SCAN relaxation (5 atoms, 400 k-points, 5 steps): 13 s on 4 vCPUs (Intel Xeon).", "r²SCAN0 single point, 3 runs (5 atoms, 147 k-points): from 16 min to 43 min (spin-polarised) on 16 vCPUs (AMD EPYC), summing to 90 min.", "r²SCAN0 relaxation (5 atoms, 147 k-points, 5 steps): 21 min on 16 vCPUs (AMD EPYC).", "Together these used 30 vCPU-hours."]}}